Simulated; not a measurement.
{"formula": "Y2Ag5Zn12", "space_group": "R-3m", "property": "Bader charges", "method": {"name": "r²SCAN, with Bader's analysis of the density", "program": "our DFT code", "known_error": "In our tests on over 100 crystals, our DFT code's and VASP's mean charges of an element differed by 0.01 e in the median, and by about 0.3 e at most, in perchlorates, where our DFT code's match a calculation with all the electrons."}, "notes": ["Sites are numbered by element in the order of the structure's list, and are given only where an element's atoms differ by 0.05 e or more.", "A Bader charge is not an oxidation state: in a salt it's usually smaller, and in an alloy it also counts how the atoms share the space.", "Our own script averages the atoms' charges, and gives any maximum of the density on a bond between two like atoms of a non-metal or metalloid to those atoms.", "Electrons between the atoms, as in an electride, count as an atom's unless the density has a maximum there."], "values": {"mean_charges_e": {"Y": 1.68, "Ag": -0.4, "Zn": -0.11}, "charges_of_unlike_sites_e": {"Ag1": -0.24, "Ag2": -0.5, "Zn1": -0.08, "Zn2": -0.15}, "mean_basin_volumes_Å3": {"Y": 16.8, "Ag": 18.3, "Zn": 15.9}}, "structure": {"cell": {"a": 9.115, "c": 13.192}, "sites": [["Y", "6c", 0, 0, 0.3422], ["Ag", "6c", 0, 0, 0.1035], ["Ag", "9d", 0.5, 0, 0.5], ["Zn", "18f", 0.3031, 0, 0], ["Zn", "18h", 0.1597, 0.8403, 0.489]], "relaxed_in": "r²SCAN", "starting_structure": "a calculated one from the Alexandria database"}, "ground_state": {"method": "r²SCAN", "program": "our DFT code", "energy_above_hull_meV_per_atom": 32, "magnetic_order": "none"}, "run_times": {"this_property": ["Our DFT code, r²SCAN single point with Bader charges (19 atoms, 7×7×7 k-mesh): 41 s on 16 vCPUs (Intel Xeon)."]}}